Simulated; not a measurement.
{"fragment": "cyclo[CH2CH2CH2CHCH]", "formula": "C5H8", "face": "ε-TaN(10-11)", "about": "Part of a network of reactions for the thermal atomic layer deposition of TaN on itself. The slab was cut from the crystal at rev-vdW-DF2's lattice (a = 5.210, c = 2.913 Å), and is 9.2 Å thick, with its lowest 58% of atoms held and N outermost. In rev-vdW-DF2 it had the lowest surface energy of 12 endings with the film's own formula, of 4 low-index faces that aren't polar, each in its smallest cell. In rev-vdW-DF2's tests of this slab with Cl, CO and an adatom, a finer k-mesh than the energies' moved an energy of adsorption by up to 0.02 eV (0.7%), a wider cell (where the site was the same) by 0.006 eV (0.3%), and more held layers by 0.03 eV (1.1%), where the percentages are of those energies' mean size. Vibrations are taken on a rigid slab, so by the reduced mass the stretch of a bond to one of its N, other than H's, can be a quarter or more too low. The film is taken to be this form of the crystal, though it may grow in another, or be amorphous.", "method": "Plane-wave PAW DFT. rev-vdW-DF2 made the structures and vibrations, from starts that learned potentials proposed, and r²SCAN+rVV10, optB88-vdW and RPBE are single points on those structures. optB88-vdW is close kin to rev-vdW-DF2, so their agreement shows little, and RPBE has no dispersion, so it binds large fragments too weakly. A star marks what is adsorbed. Each fragment is alone in its cell on a clean face, where a film that grows is crowded and rough. Energies are electronic, with no zero-point energy unless they say so. The slab is Ta48N48, with its lowest 56 atoms held, in a cell of 1.12 nm² by 27.5 Å, with a dipole correction. Its k-mesh is 2×2 shifted for structures and 3×3 shifted for energies, which are extrapolated from a Gaussian smearing of 0.2 eV. Each energy had a search for lower electronic states. rev-vdW-DF2's also tested for a magnet, and the other methods have spin only where it found one. Free molecules and solids were relaxed in rev-vdW-DF2 too, in cells and meshes of their own, and each method has one cutoff for them and the slab. Atoms count as bonded within 1.22 times the sum of their covalent radii plus 0.1 Å, and hollows of different stacking aren't told apart. Wavenumbers are with the slab held still, so by the reduced mass the stretch of a bond to one of its atoms is too low, by up to about half where that atom is much the lighter.", "search": "The learned potential PET-MAD relaxed 112 starts, which were made by docking it at random sites. It then tried 96 changes to the lowest. Another learned potential relaxed 144 more starts. DFT relaxed 5 of the proposed structures.", "known_errors": ["Against 9 binding energies of H, O and small molecules on Ru, Rh and Ir, derived from measurements, the mean absolute error was 0.33 eV (29% of the mean size) in rev-vdW-DF2, 0.49 (43%) in r²SCAN+rVV10, 0.33 (29%) in optB88-vdW and 0.29 (25%) in RPBE. In rev-vdW-DF2, all of them were too strong. RPBE's error is mostly that of NH₃ and two alkanes, which it binds too weakly or not at all. In rev-vdW-DF2, 7 differences between them of over 0.2 eV (0.61 on average) were 25% off, and 100% had the right sign. So rev-vdW-DF2 missed our pass mark (0.2 eV and 25%, with differences under 50% off and 85% right in sign). Trends between faces are barely tested. No measured case had a halogen, a precursor or a large ligand, or was on Mo or a compound.", "A random 75 early fragments were searched again, about three times as hard and from another seed. In rev-vdW-DF2 that found a state over 0.1 eV lower (3% of a mean formation energy) in 6 of them, by at most 0.8 eV. The larger ones among them had had about 50 to 65 starts on PET-MAD, where later ones have 112."], "adsorption_energy_eV": {"reaction": "cyclo[CH2CH2CH2CHCH](g) → cyclo[CH2CH2CH2CHCH]*", "rev-vdW-DF2": -2.04, "r²SCAN+rVV10": -2.34, "optB88-vdW": -2.02, "RPBE": -0.71, "range": "1.63 eV, 92% of their mean size (0.32 eV without RPBE)", "signs": "agree"}, "formation_energy_eV": {"reaction": "5 CH4(g) → cyclo[CH2CH2CH2CHCH]* + 6 H2(g)", "rev-vdW-DF2": 2.77, "r²SCAN+rVV10": 3.08, "optB88-vdW": 2.79, "RPBE": 4.66, "range": "1.89 eV, 57% of their mean size (0.31 eV without RPBE)", "signs": "agree"}, "desorption": {"about": "Whole, by detailed balance with an ideal gas, assuming that every collision sticks with no barrier, on 15 sites a nm². It may react sooner. The adsorbate's atoms vibrate harmonically on a rigid slab, with imaginary modes and those under 50 cm⁻¹ raised to that, which understates the entropy of what is loosely bound.", "°C": [200, 300, 400], "rev-vdW-DF2_zero_point_change_on_adsorbing_eV": -0.0, "free_energy_of_adsorption_at_10_Pa_eV": {"rev-vdW-DF2": [-0.67, -0.39, -0.11], "r²SCAN+rVV10": [-0.98, -0.69, -0.41], "optB88-vdW": [-0.65, -0.36, -0.08], "RPBE": [0.66, 0.94, 1.22]}, "log10_rate_constant_per_s": {"rev-vdW-DF2": [-3.2, 0.5, 3.1], "r²SCAN+rVV10": [-6.4, -2.1, 0.9], "optB88-vdW": [-2.9, 0.8, 3.3], "RPBE": [11.0, 12.2, 13.1], "range": [17.4, 14.3, 12.2], "range_without_RPBE": [3.5, 2.9, 2.4]}}, "in_rev-vdW-DF2": {"bonded": "C to 2 Ta (×2); H to 1 Ta (×2); C to 1 Ta", "bonds_to_the_slab_Å": {"C1–Ta(s)": [2.3, 2.49], "H2–Ta(s)": [2.23], "C3–Ta(s)": [2.22, 2.65], "C5–Ta(s)": [2.56], "H6–Ta(s)": [2.13]}, "own_bonds_Å": {"C1–C3": 1.51, "C3–C5": 1.53, "C5–H6": 1.15, "C5–C8": 1.54, "C1–C11": 1.54, "C8–C11": 1.55}, "bader_charge_e": -0.82, "bader_charges_e": {"C1": -0.46, "C3": -0.42, "C5": -0.03, "C8": 0.04, "C11": 0.04}, "work_function_eV": {"clean": 4.28, "with_it": 3.77}, "d_band_centre_of_the_bonded_atoms_when_clean_eV": 0.94, "largest_move_of_a_slab_atom_Å": 0.15, "wavenumbers_cm-1": "69 106 158 166 250 299 375 504 608 683 773 779 822 878 883 917 947 987 1041 1049 1112 1159 1165 1183 1219 1249 1271 1275 1426 1442 1496 2480 2905 2922 2936 2953 2967 2999 3009", "poses_and_their_eV_above_it_on_the_structures_mesh": [["C to 2 Ta (×2); H to 1 Ta (×2); C to 1 Ta", 0.0], ["C to 1 Ta; C to 2 Ta", 0.06], ["C to 1 Ta; C to 2 Ta", 0.08], ["C to 2 Ta; C to 1 Ta (×2); H to 1 Ta", 0.14], ["C to 1 Ta; C to 2 Ta", 0.34]], "structure_Å": "C1 0.00 0.00 0.98; H2 0.12 -1.10 0.93; C3 -1.47 0.34 1.12; H4 -2.13 -0.43 1.57; C5 -1.44 1.62 1.96; H6 -1.21 2.57 1.36; H7 -2.42 1.86 2.39; C8 -0.27 1.43 2.95; H9 -0.65 0.90 3.84; H10 0.15 2.39 3.28; C11 0.77 0.55 2.20; H12 1.11 -0.28 2.83; H13 1.65 1.14 1.93; Ta(s) 0.69 -0.94 -1.22; Ta(s) -0.67 1.65 -0.48; Ta(s) -2.80 -0.88 -0.82"}, "run_times": ["a search for a fragment's poses with the learned potential PET-MAD (109 atoms): 606 s on 16 vCPUs (AMD EPYC).", "relaxations with a learned potential, and not DFT (109 atoms): 33 s on one shared H100.", "rev-vdW-DF2 relaxation of a slab, 6 runs (96 to 109 atoms): 72 to 637 s each on 16 vCPUs (AMD EPYC, Intel Xeon).", "rev-vdW-DF2 single point on a slab, with a search for lower electronic states, 4 runs (96 to 109 atoms): 88 to 2,209 s each on 16 vCPUs (AMD EPYC, Intel Xeon).", "r²SCAN+rVV10 single point on a slab, with a search for lower electronic states, 2 runs (96 to 109 atoms): 270 to 280 s each on 16 vCPUs (AMD EPYC).", "optB88-vdW single point on a slab, with a search for lower electronic states, 2 runs (96 to 109 atoms): 127 to 169 s each on 16 vCPUs (AMD EPYC, Intel Xeon).", "RPBE single point on a slab, with a search for lower electronic states, 2 runs (96 to 109 atoms): 100 to 103 s each on 16 vCPUs (AMD EPYC, Intel Xeon).", "rev-vdW-DF2 force constants of an adsorbate by finite differences in the DFT code, 3 runs (109 atoms): 757 to 1,462 s each on 16 vCPUs (AMD EPYC, Intel Xeon)."]}